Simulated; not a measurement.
{"formula": "Gd2AuAl6Si4", "space_group": "R-3m", "property": "optical response and colour of a metal", "method": {"name": "r²SCAN", "program": "dft", "known_error": "In our tests on 21 metals, its reflectance near 633 nm missed the measured one by 4 percentage points in the median, but by 19 to 28 in copper, TiN and AuAl₂, and in an earlier test by 38 in VN."}, "notes": ["The spectrum is that of independent particles, without local fields or spin–orbit coupling. The free electrons' damping isn't calculated, but taken as 0.1 eV. The transitions between bands are smeared by 0.1 eV, and their lifetimes, which would smooth peaks and dips, are left out.", "A reflectance is a flat surface's at normal incidence, and the colour is that of its mirror reflection in daylight. They and ε are means over polarisations. The film is free-standing and has that mean ε, and the sunlight is AM1.5G. The sphere is far smaller than the wavelength, and a value for a range is a mean over photon energy.", "These are the figures of the magnetic order that is given, and can change much with that order. The plasma energy and colour can be far off if the moments are false. r²SCAN misplaces the f levels of Gd, so the transitions from or to them are unreliable.", "The lowest plasmon is taken as the first energy at which ε₁ rises through zero with an ε₂ under 2, or under 5 if that zero is sharp. The strongest peak of energy loss can lie far higher. Over 8 eV ε₁ often grazes zero, so the plasmon can be many eV wide, and another zero could have counted. Its energy hasn't been tested against measurement.", "The remaining notes are on the crystal's structure and ground state.", "r²SCAN can choose the wrong magnetic order in a metal."], "caution": "The crystal's structure or ground state is in some doubt; see the notes after the results.", "values": {"unscreened_plasma_energy_of_free_electrons_eV": 3.96, "least_unscreened_plasma_energy_over_polarisations_eV": 1.5, "polarisation_of_plasmon_and_onset": "across c", "lowest_plasmon_eV": 15.54, "interband_onset_eV": null, "reflectance_percent": {"450 nm": 48, "550 nm": 47, "633 nm": 49, "650 nm": 49}, "permittivity_at_633_nm": {"ε1": 7.9, "ε2": 19}, "interband_ε2": {"0.5 eV": 16, "0.75 eV": 19, "1 eV": 14, "1.25 eV": 14, "1.5 eV": 17, "2 eV": 19, "3 eV": 18, "5 eV": 10}, "colour_CIELAB": {"L*": 75, "a*": 1, "b*": 0, "C*": 1}, "sunlight_absorbed_by_an_opaque_piece_percent": 49, "daylight_through_a_10_nm_film_percent": 24, "width_of_hyperbolic_range_eV": 0.25, "absorption_of_a_small_sphere_in_water_um2_per_um3": {"400 to 700 nm": 12, "700 to 1350 nm": 5.9}, "mean_interband_ε2_from_800_to_2500_nm": 16}, "structure": {"cell": {"a": 4.185, "c": 50.895}, "sites": [["Gd", "6c", 0, 0, 0.4341], ["Au", "3a", 0, 0, 0], ["Al", "6c", 0, 0, 0.051], ["Al", "6c", 0, 0, 0.1851], ["Al", "6c", 0, 0, 0.3172], ["Si", "6c", 0, 0, 0.1354], ["Si", "6c", 0, 0, 0.2668]], "relaxed_in": "r²SCAN", "starting_structure": "a measured one from the Crystallography Open Database"}, "ground_state": {"method": "r²SCAN", "program": "dft", "energy_above_hull_meV_per_atom": 0, "magnetic_order": "ferromagnetic", "kind_of_order_is_decided_in_this_method": false}, "notes_on_the_results": {"notes": ["The free electrons' plasma energy is 3.96 eV (4.7 across c and 1.5 along c). The plasmon is given for light polarised across c, where the crystal conducts best. That polarisation's ε₁ first rises through zero at 1.16 eV, but with an ε₂ of 13 that is too damped to count as a plasmon. The lowest zero that is sharp, or has little loss, is the plasmon at 15.54 eV.", "Up to 8 eV, the mean ε₂ of the transitions between bands has a local peak of 20 at 1.8 eV. For light polarised across c, the ε₂ of the transitions between bands is already over 1 at 0.3 eV, the lowest energy that is looked at, so no onset is given. A clear window, in which it stays under 1 just above the plasmon, is looked for only where the plasmon lies under 5 eV.", "At 633 nm, depending on the polarisation, it reflects 48% across c and 50% along c, a contrast of 2 points.", "Between 0.5 and 5 eV, a small sphere of it in water absorbs with its most prominent peak at 1.14 eV, where its cross-section for each volume is 6.7 μm² per μm³ and ε is −0.95 + 13i for the polarisation that absorbs most. By 5 eV that cross-section has risen further, to 45. The sphere's plasmon needs ε₁ near −3.5 and a small ε₂.", "From 0.45 eV to 0.70 eV the crystal is hyperbolic: ε₁ is negative for one polarisation and positive for another, and in both larger in size than ε₂. The loss matters least at 0.56 eV, where ε is −47 + 29i across c and 25 + 18i along c. Its lower end is set by the positive ε₁, and just beyond it ε is 17 + 18i along c. Its upper end is set by the positive ε₁, and just beyond it ε is 22 + 22i along c.", "The remaining notes are on the crystal's structure and ground state.", "The magnetic order is undecided, since the lowest states are too close to rank with confidence."]}, "run_times": {"this_property": ["r²SCAN single point with independent-particle optics (13 atoms, 361 k-points, 99 empty bands, spin-polarised): 6.8 min on 16 vCPUs (AMD EPYC)."]}}